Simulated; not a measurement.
{"step": "TiH(NH)F* → TiHF* + NH*", "face": "TiN(100)", "about": "Part of a network of reactions for the thermal atomic layer deposition of TiN on itself. The slab was cut from the crystal at rev-vdW-DF2's lattice (a = 4.230 Å), and is 6.4 Å thick, with its lowest 50% of atoms held and N and Ti outermost. In rev-vdW-DF2 it had the lowest surface energy of 6 endings with the film's own formula, of 6 low-index faces that aren't polar, each in its smallest cell. In rev-vdW-DF2's tests of this slab with Cl, CO and an adatom, a finer k-mesh than the energies' moved an energy of adsorption by up to 0.03 eV (1.4%), a wider cell (where the site was the same) by 0.010 eV (0.5%), and more held layers by 0.12 eV (6.2%), where the percentages are of those energies' mean size. Its low work function can bring the program's warning of density in the vacuum, but 7.5 Å more vacuum moved the energies of NH₃, NH₂ and Br by under 0.001 eV (0.1% of their binding). Vibrations are taken on a rigid slab, so by the reduced mass the stretch of a bond to one of its N, other than H's, can be a quarter or more too low.", "method": "Plane-wave PAW DFT in our DFT code. rev-vdW-DF2 made the structures and vibrations, from starts that learned potentials proposed, and r²SCAN+rVV10, optB88-vdW and RPBE are single points on those structures. optB88-vdW is close kin to rev-vdW-DF2, so their agreement shows little, and RPBE has no dispersion, so it binds large fragments too weakly. A star marks what is adsorbed. Each fragment is alone in its cell on a clean face, where a film that grows is crowded and rough. Energies are electronic, with no zero-point energy unless they say so. The slab is Ti48N48, with its lowest 48 atoms held, in a cell of 1.07 nm² by 22.5 Å, with a dipole correction. Its k-mesh is 2×2 shifted for structures and 3×3 for energies, which are extrapolated from a Gaussian smearing of 0.2 eV. Each energy had a search for lower electronic states. rev-vdW-DF2's also tested for a magnet, and the other methods have spin only where it found one. Wavenumbers are with the slab held still, so by the reduced mass the stretch of a bond to one of its atoms is too low, by up to about half where that atom is much the lighter. Reactants and products are each at their lowest found, and apart, from runs that aren't among those timed here. Atoms count as bonded within 1.22 times the sum of their covalent radii plus 0.1 Å, and hollows of different stacking aren't told apart.", "search": "The learned potential PET-MAD began 18 scans and 40 guesses with the bonds half made, and refined the lowest, which it also tried at 24 other places. Another learned potential climbed from 32 copies of the lowest tops. DFT tried 2 of the lowest paths, and a lower one may exist. Moves between sites and conformers are taken to be faster than the step. One calculator jumped between all these structures, which is the likely cause of any warning on its trajectory's energy.", "known_errors": ["Against 15 barriers of small molecules on Ru, Rh, Ir and NiAl, derived from measurements (three are those of functionals that match molecular beams, one of them RPBE), the mean absolute error was 0.41 eV (46% of the mean size) in rev-vdW-DF2, 0.50 (55%) in r²SCAN+rVV10, 0.35 (39%) in optB88-vdW and 0.16 (18%) in RPBE. On average rev-vdW-DF2 put the 7 from the gas 0.56 eV (77%) too low, the 5 splittings on the surface 0.29 eV (31%) too low and the 3 recombinations 0.28 eV (22%) too high. In rev-vdW-DF2, 29 differences between them of over 0.2 eV (0.87 on average) were 58% off, and 86% had the right sign. So rev-vdW-DF2 missed our pass mark (0.2 eV and 25%, with differences under 50% off and 85% right in sign). RPBE met it. Trends between faces are barely tested. No measured case had a halogen, a precursor or a large ligand, or was on Mo or a silicide.", "In all 26 whole reactions that were checked against tabulated enthalpies (of metal halides, carbonyls and RuO₄), all four methods put the way from the gaseous precursor to the film too far uphill, by a mean 1.6 to 1.9 eV a molecule (47% to 57% of the mean size). Their spread doesn't show this error, and how it's shared among the steps is unknown.", "A random 162 steps were searched again on PET-MAD alone, about three times as hard and from another seed. In rev-vdW-DF2 its top was over 0.1 eV lower (about 14% of a typical barrier) in 24, and that much higher in 11. Only 10 of the lower ones were converged saddles that lead to the products, and those were at most 0.5 eV lower.", "As a test of the program alone, VASP made r²SCAN+rVV10 single points on the same structures for 1099 steps of smaller fragments without spin. Its barriers differed from our DFT code's by a mean 0.004 eV (0.6% of their mean size), and by at most 0.03."], "outcome": "The top is a saddle that was converged on DFT's forces, with a negative curvature along its mode. DFT relaxations from its two sides gave the structures before and after it. Those could stop at 0.05 eV/Å, so either may be a shelf and no true minimum.", "top_above_the_reactants_eV": {"rev-vdW-DF2": 2.63, "r²SCAN+rVV10": 2.71, "optB88-vdW": 2.56, "RPBE": 2.32, "range": "0.39 eV, 15% of their mean size (0.15 eV without RPBE)"}, "reaction_energy_eV": {"rev-vdW-DF2": 2.17, "r²SCAN+rVV10": 2.12, "optB88-vdW": 2.07, "RPBE": 2.01, "range": "0.16 eV, 8% of their mean size (0.10 eV without RPBE)", "signs": "agree"}, "rates": {"about": "By transition-state theory, at kT/h over the highest in free energy of the top and the two sides, with no tunnelling, diffusion or count of equivalent paths. Where two fragments meet, a constant is per site, and is to be multiplied by both coverages. The adsorbate's atoms vibrate harmonically on a rigid slab, with imaginary modes and those under 50 cm⁻¹ raised to that, which understates the entropy of what is loosely bound.", "°C": [200, 300, 400], "forward": {"rev-vdW-DF2_zero_point_change_to_the_top_eV": -0.02, "rev-vdW-DF2_prefactor_over_the_top_at_300_°C_per_s": "1.0e+13", "log10_rate_constant_per_s": {"rev-vdW-DF2": [-14.8, -9.9, -6.5], "r²SCAN+rVV10": [-15.7, -10.6, -7.1], "optB88-vdW": [-14.1, -9.3, -6.0], "RPBE": [-11.6, -7.2, -4.2], "range": [4.1, 3.4, 2.9], "range_without_RPBE": [1.6, 1.3, 1.1]}}, "backward": {"rev-vdW-DF2_zero_point_change_to_the_top_eV": 0.01, "rev-vdW-DF2_prefactor_over_the_top_at_300_°C_per_s": "5.5e+12", "log10_rate_constant_per_s": {"rev-vdW-DF2": [7.8, 8.6, 9.2], "r²SCAN+rVV10": [6.4, 7.5, 8.3], "optB88-vdW": [7.4, 8.3, 9.0], "RPBE": [9.3, 9.9, 10.3], "range": [2.9, 2.4, 2.0], "range_without_RPBE": [1.4, 1.1, 0.9]}}}, "in_rev-vdW-DF2": {"apart": {"TiH(NH)F*": "Ti to 1 N and 4 Ti; F to 1 Ti; H to 1 Ti; N to 1 Ti", "TiHF*": "Ti to 1 N and 4 Ti; F to 1 Ti; H to 1 Ti", "NH*": "N to 1 Ti"}, "along_the_path": {"before": {"eV_against_the_top_on_the_structures_mesh": -2.7, "parting_Ti1–N4_Å": 1.81, "bonded": "Ti to 1 N and 4 Ti; F to 1 Ti; H to 1 Ti; N to 1 Ti"}, "top": {"eV_against_the_top_on_the_structures_mesh": 0.0, "parting_Ti1–N4_Å": 4.14, "bonded": "Ti to 1 N and 3 Ti; H to 1 Ti; N to 1 Ti"}, "after": {"eV_against_the_top_on_the_structures_mesh": -0.33, "parting_Ti1–N4_Å": 4.86, "bonded": "Ti to 1 N and 4 Ti; F to 1 Ti; H to 1 Ti; N to 1 Ti"}}, "at_the_top": {"bonds_to_the_slab_Å": {"Ti1–N(s)": [1.93], "Ti1–Ti(s)": [2.62, 2.71, 3.39], "H3–Ti(s)": [1.91], "N4–Ti(s)": [1.72]}, "own_bonds_Å": {"Ti1–F2": 1.82, "Ti1–H3": 1.79, "N4–H5": 1.02}, "bader_charge_e": -0.61, "bader_charges_e": {"Ti1": 1.47, "F2": -0.7, "H3": -0.54, "N4": -1.18, "H5": 0.35}, "work_function_eV": {"clean": 3.17, "with_it": 4.02}, "d_band_centre_of_the_bonded_atoms_when_clean_eV": 0.79, "largest_move_of_a_slab_atom_Å": 0.63, "wavenumbers_cm-1": "18 72 101 157 167 202 305 478 492 583 645 775 1120 1476 3462", "structure_Å": "Ti1 0.00 0.00 1.85; F2 -0.08 -1.35 3.06; H3 -1.06 1.45 1.81; N4 0.79 4.05 2.19; H5 0.81 4.14 3.21; Ti(s) -0.10 -2.75 -0.13; Ti(s) -1.04 1.58 -0.10; Ti(s) 1.70 -0.25 -0.13; N(s) -0.51 -0.59 0.09; Ti(s) 0.74 3.97 0.48"}}, "doubts": ["Some of these results are doubtful; see the notes after them."], "notes_on_the_results": {"doubts": ["On a rigid slab the saddle has no imaginary mode, so its lowest one is left out of the rates."]}, "run_times": ["a search for a fragment's poses with the learned potential PET-MAD (101 atoms): 405 s on 16 vCPUs (AMD EPYC).", "a search for a step's saddles with the learned potential PET-MAD (101 atoms): 822 s on 16 vCPUs (Intel Xeon).", "rev-vdW-DF2 search for a saddle and its ends in our DFT code, with the learned potential PET-MAD choosing the steps (101 atoms): 966 s on 16 vCPUs (AMD EPYC).", "rev-vdW-DF2 relaxation of a slab in our DFT code (96 atoms): 72 s on 16 vCPUs (Intel Xeon).", "rev-vdW-DF2 single point on a slab in our DFT code, with a search for lower electronic states, 3 runs (96 to 101 atoms): 50 to 435 s each on 16 vCPUs (AMD EPYC, Intel Xeon).", "r²SCAN+rVV10 single point on a slab in our DFT code, with a search for lower electronic states, 2 runs (96 to 101 atoms): 131 to 151 s each on 16 vCPUs (AMD EPYC).", "optB88-vdW single point on a slab in our DFT code, with a search for lower electronic states, 2 runs (96 to 101 atoms): 86 to 105 s each on 16 vCPUs (Intel Xeon).", "RPBE single point on a slab in our DFT code, with a search for lower electronic states, 2 runs (96 to 101 atoms): 47 to 66 s each on 16 vCPUs (AMD EPYC, Intel Xeon).", "searches for saddles and their ends with a learned potential, and not DFT (101 atoms): 26 s on one shared H100.", "rev-vdW-DF2 force constants of an adsorbate by finite differences in our DFT code (101 atoms): 737 s on 16 vCPUs (AMD EPYC)."]}